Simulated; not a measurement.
{"series": "CNH2* → NH2* + C*, on the clean faces of conductors", "what_changes": "the face", "about": "These values are gathered from the members' own records, and the series may have further members that aren't given here. A pair of members is compared in the methods that have both. The methods disagree on it if two put it in opposite orders, each by more than any stated margin, and it's otherwise too close to tell if one is within that margin. Signs are counted likewise. A percentage is null where the mean size is within the margin. Agreement between methods doesn't show that they're right.", "quantities": [{"quantity": "the reaction's energy, in eV", "methods_and_checks": ["Plane-wave PAW DFT. rev-vdW-DF2 made the structures and vibrations, from starts that learned potentials proposed, and r²SCAN+rVV10, optB88-vdW and RPBE are single points on those structures. optB88-vdW is close kin to rev-vdW-DF2, so their agreement shows little, and RPBE has no dispersion, so it binds large fragments too weakly. A star marks what is adsorbed. Each fragment is alone in its cell on a clean face, where a film that grows is crowded and rough. Energies are electronic, with no zero-point energy unless they say so. Against 9 binding energies of H, O and small molecules on Ru, Rh and Ir, derived from measurements, the mean absolute error was 0.33 eV (29% of the mean size) in rev-vdW-DF2, 0.49 (43%) in r²SCAN+rVV10, 0.33 (29%) in optB88-vdW and 0.29 (25%) in RPBE. In rev-vdW-DF2, all of them were too strong. RPBE's error is mostly that of NH₃ and two alkanes, which it binds too weakly or not at all. In rev-vdW-DF2, 7 differences between them of over 0.2 eV (0.61 on average) were 25% off, and 100% had the right sign. So rev-vdW-DF2 missed our pass mark (0.2 eV and 25%, with differences under 50% off and 85% right in sign). Trends between faces are barely tested. No measured case had a halogen, a precursor or a large ligand, or was on Mo or a compound."], "members": [{"member": "Al₃Sc(111)", "note": "C* has an atom of C sunk below the slab's outer ones, and lies 0.60 eV in rev-vdW-DF2 under its lowest pose without that. Sites under a face weren't sought, so another face's or fragment's may have been missed.", "rev-vdW-DF2": -1.28, "r²SCAN+rVV10": -1.38, "optB88-vdW": -1.35, "RPBE": -1.03}, {"member": "Al₃Ta(110)", "rev-vdW-DF2": -0.66, "r²SCAN+rVV10": -0.7, "optB88-vdW": -0.75, "RPBE": -0.65}, {"member": "Al₃Ti(110)", "rev-vdW-DF2": -0.58, "r²SCAN+rVV10": -0.67, "optB88-vdW": -0.68, "RPBE": -0.62}, {"member": "C49-TiSi₂(021)", "rev-vdW-DF2": -1.57, "r²SCAN+rVV10": -1.73, "optB88-vdW": -1.64, "RPBE": -1.43}, {"member": "C54-TiSi₂(111)", "note": "C* moves an atom of the slab by 1.31 Å, so it doesn't simply lie on the face as that was cut.", "rev-vdW-DF2": -1.03, "r²SCAN+rVV10": -1.12, "optB88-vdW": -1.1, "RPBE": -0.97}, {"member": "C54-TiSi₂(131)", "note": "C* moves an atom of the slab by 0.88 Å, so it doesn't simply lie on the face as that was cut.", "rev-vdW-DF2": -0.16, "r²SCAN+rVV10": -0.27, "optB88-vdW": -0.3, "RPBE": -0.08}, {"member": "Co(0001)", "rev-vdW-DF2": 0.39, "r²SCAN+rVV10": 0.51, "optB88-vdW": 0.37, "RPBE": 0.66}, {"member": "CoAl(110)", "rev-vdW-DF2": 0.24, "r²SCAN+rVV10": 0.09, "optB88-vdW": 0.18, "RPBE": 0.58}, {"member": "CoSi(100)", "note": "C* moves an atom of the slab by 0.83 Å, so it doesn't simply lie on the face as that was cut. NH2* has a moment, but r²SCAN+rVV10 would make the whole slab a magnet. So that method ran without spin, and its energy includes rev-vdW-DF2's change with spin, of -0.00 eV.", "rev-vdW-DF2": 0.01, "r²SCAN+rVV10": -0.05, "optB88-vdW": -0.03, "RPBE": 0.35}, {"member": "CoSi₂(110)", "rev-vdW-DF2": -0.33, "r²SCAN+rVV10": -0.57, "optB88-vdW": -0.34, "RPBE": -0.21}, {"member": "CoSi₂(111)", "note": "C* moves an atom of the slab by 1.04 Å, so it doesn't simply lie on the face as that was cut.", "rev-vdW-DF2": 0.35, "r²SCAN+rVV10": 0.24, "optB88-vdW": 0.33, "RPBE": 0.59}, {"member": "CsCl-type RuSi(110)", "rev-vdW-DF2": 0.41, "r²SCAN+rVV10": 0.35, "optB88-vdW": 0.3, "RPBE": 0.54}, {"member": "Cu(111)", "rev-vdW-DF2": 1.59, "r²SCAN+rVV10": 1.38, "optB88-vdW": 1.58, "RPBE": 1.78}, {"member": "D0₂₃-ZrAl₃(110)", "rev-vdW-DF2": -1.22, "r²SCAN+rVV10": -1.38, "optB88-vdW": -1.29, "RPBE": -0.96}, {"member": "HfN(100)", "rev-vdW-DF2": -0.83, "r²SCAN+rVV10": -1.12, "optB88-vdW": -0.96, "RPBE": -0.93}, {"member": "HfSi(210)", "note": "C* moves an atom of the slab by 0.99 Å, so it doesn't simply lie on the face as that was cut.", "rev-vdW-DF2": 0.05, "r²SCAN+rVV10": 0.15, "optB88-vdW": -0.06, "RPBE": 0.26}, {"member": "Ir(111)", "rev-vdW-DF2": 0.41, "r²SCAN+rVV10": 0.25, "optB88-vdW": 0.45, "RPBE": 0.62}, {"member": "IrAl(110)", "rev-vdW-DF2": 0.92, "r²SCAN+rVV10": 0.88, "optB88-vdW": 0.81, "RPBE": 1.29}, {"member": "IrSi(011)", "rev-vdW-DF2": 0.55, "r²SCAN+rVV10": 0.28, "optB88-vdW": 0.6, "RPBE": 0.54}, {"member": "MnP-type RhSi(011)", "rev-vdW-DF2": 0.05, "r²SCAN+rVV10": -0.07, "optB88-vdW": -0.02, "RPBE": -0.03}, {"member": "Mo(110)", "rev-vdW-DF2": -0.8, "r²SCAN+rVV10": -0.89, "optB88-vdW": -0.79, "RPBE": -0.63}, {"member": "Mo(111)", "rev-vdW-DF2": -0.58, "r²SCAN+rVV10": -0.7, "optB88-vdW": -0.64, "RPBE": -0.63}, {"member": "Mo(321)", "rev-vdW-DF2": -1.08, "r²SCAN+rVV10": -1.22, "optB88-vdW": -1.13, "RPBE": -1.16}, {"member": "Mo₃Si(110)", "rev-vdW-DF2": 0.06, "r²SCAN+rVV10": 0.04, "optB88-vdW": 0.06, "RPBE": 0.11}, {"member": "Mo₅Si₃(110)", "rev-vdW-DF2": 0.01, "r²SCAN+rVV10": -0.07, "optB88-vdW": -0.02, "RPBE": 0.21}, {"member": "NbSi₂(10-12)", "note": "CNH2* moves an atom of the slab by 0.78 Å, so it doesn't simply lie on the face as that was cut.", "rev-vdW-DF2": -0.69, "r²SCAN+rVV10": -0.78, "optB88-vdW": -0.73, "RPBE": -0.67}, {"member": "Ni(111)", "rev-vdW-DF2": 0.64, "r²SCAN+rVV10": 0.49, "optB88-vdW": 0.63, "RPBE": 0.86}, {"member": "NiAl(100)", "rev-vdW-DF2": -2.08, "r²SCAN+rVV10": -2.25, "optB88-vdW": -2.2, "RPBE": -2.12}, {"member": "NiAl(110)", "rev-vdW-DF2": -0.3, "r²SCAN+rVV10": -0.37, "optB88-vdW": -0.43, "RPBE": -0.08}, {"member": "NiSi(010)", "rev-vdW-DF2": -0.33, "r²SCAN+rVV10": -0.45, "optB88-vdW": -0.37, "RPBE": -0.27}, {"member": "NiSi(111)", "note": "C* moves distant atoms of the slab by up to 0.46 Å, so its energy may include a change of the face itself.", "rev-vdW-DF2": -0.41, "r²SCAN+rVV10": -0.61, "optB88-vdW": -0.5, "RPBE": -0.58}, {"member": "NiSi₂(111)", "rev-vdW-DF2": -0.07, "r²SCAN+rVV10": -0.05, "optB88-vdW": -0.17, "RPBE": -0.12}, {"member": "Ni₂Al₃(10-11)", "rev-vdW-DF2": -1.54, "r²SCAN+rVV10": -1.71, "optB88-vdW": -1.64, "RPBE": -1.56}, {"member": "Pt(111)", "rev-vdW-DF2": 0.79, "r²SCAN+rVV10": 0.56, "optB88-vdW": 0.85, "RPBE": 1.07}, {"member": "PtSi(011)", "note": "CNH2* moves an atom of the slab by 0.92 Å, so it doesn't simply lie on the face as that was cut.", "rev-vdW-DF2": 0.23, "r²SCAN+rVV10": 0.05, "optB88-vdW": 0.26, "RPBE": 0.21}, {"member": "Rh(111)", "rev-vdW-DF2": 0.33, "r²SCAN+rVV10": 0.15, "optB88-vdW": 0.34, "RPBE": 0.52}, {"member": "RhAl(110)", "rev-vdW-DF2": 0.88, "r²SCAN+rVV10": 0.83, "optB88-vdW": 0.74, "RPBE": 1.23}, {"member": "Ru(0001)", "rev-vdW-DF2": -0.1, "r²SCAN+rVV10": -0.18, "optB88-vdW": -0.12, "RPBE": -0.03}, {"member": "Ru(10-11)", "rev-vdW-DF2": -0.75, "r²SCAN+rVV10": -0.88, "optB88-vdW": -0.74, "RPBE": -0.67}, {"member": "Ru(10-15)", "rev-vdW-DF2": -0.6, "r²SCAN+rVV10": -0.71, "optB88-vdW": -0.61, "RPBE": -0.72}, {"member": "RuAl(100)", "rev-vdW-DF2": -0.78, "r²SCAN+rVV10": -0.74, "optB88-vdW": -0.87, "RPBE": -0.93}, {"member": "RuAl(110)", "rev-vdW-DF2": 0.05, "r²SCAN+rVV10": -0.08, "optB88-vdW": 0.06, "RPBE": 0.19}, {"member": "ScSi(010)", "rev-vdW-DF2": -0.86, "r²SCAN+rVV10": -0.96, "optB88-vdW": -0.94, "RPBE": -0.82}, {"member": "TaSi₂(10-12)", "note": "CNH2* moves an atom of the slab by 0.85 Å, so it doesn't simply lie on the face as that was cut. C* moves an atom of the slab by 0.83 Å, so it doesn't simply lie on the face as that was cut.", "rev-vdW-DF2": -0.48, "r²SCAN+rVV10": -0.6, "optB88-vdW": -0.54, "RPBE": -0.46}, {"member": "TiN(100)", "rev-vdW-DF2": 0.13, "r²SCAN+rVV10": -0.15, "optB88-vdW": -0.01, "RPBE": 0.07}, {"member": "TiSi(210)", "note": "C* moves an atom of the slab by 1.02 Å, so it doesn't simply lie on the face as that was cut.", "rev-vdW-DF2": 0.21, "r²SCAN+rVV10": 0.29, "optB88-vdW": 0.12, "RPBE": 0.31}, {"member": "Ti₅Si₃(0001)", "note": "CNH2* has no spin in r²SCAN+rVV10, which would make the slab a stronger magnet. Its energy includes rev-vdW-DF2's change with spin less the clean slab's, of -0.01 eV. CNH2* had the program's warning on its electronic state: unconfirmed state. C* has no spin in r²SCAN+rVV10, which would make the slab a stronger magnet. Its energy includes rev-vdW-DF2's change with spin less the clean slab's, of 0.00 eV. C* had the program's warning on its electronic state: unconfirmed state. C* has an atom of C sunk below the slab's outer ones, and lies 2.29 eV in rev-vdW-DF2 under its lowest pose without that. Sites under a face weren't sought, so another face's or fragment's may have been missed. NH2* has no spin in r²SCAN+rVV10, which would make the slab a stronger magnet. Its energy includes rev-vdW-DF2's change with spin less the clean slab's, of -0.04 eV. NH2* had the program's warning on its electronic state: unconfirmed state.", "rev-vdW-DF2": -3.23, "r²SCAN+rVV10": -3.36, "optB88-vdW": -3.23, "RPBE": -2.84}, {"member": "W(110)", "rev-vdW-DF2": -0.84, "r²SCAN+rVV10": -0.98, "optB88-vdW": -0.83, "RPBE": -0.69}, {"member": "ZrSi₂(021)", "rev-vdW-DF2": -1.63, "r²SCAN+rVV10": -1.92, "optB88-vdW": -1.68, "RPBE": -1.64}, {"member": "hexagonal MoSi₂(10-11)", "rev-vdW-DF2": -1.01, "r²SCAN+rVV10": -1.25, "optB88-vdW": -1.0, "RPBE": -0.8}, {"member": "tetragonal MoSi₂(110)", "rev-vdW-DF2": -0.25, "r²SCAN+rVV10": -0.3, "optB88-vdW": -0.32, "RPBE": -0.24}, {"member": "tetragonal MoSi₂(112)", "note": "C* moves distant atoms of the slab by up to 0.43 Å, so its energy may include a change of the face itself.", "rev-vdW-DF2": -0.27, "r²SCAN+rVV10": -0.33, "optB88-vdW": -0.35, "RPBE": -0.29}, {"member": "tetragonal WSi₂(112)", "note": "C* moves distant atoms of the slab by up to 0.41 Å, so its energy may include a change of the face itself.", "rev-vdW-DF2": -0.51, "r²SCAN+rVV10": -0.57, "optB88-vdW": -0.58, "RPBE": -0.53}, {"member": "β-Mo₂N(001)", "rev-vdW-DF2": -0.89, "r²SCAN+rVV10": -0.96, "optB88-vdW": -0.92, "RPBE": -0.81}, {"member": "γ-TiAl(110)", "rev-vdW-DF2": -0.71, "r²SCAN+rVV10": -0.8, "optB88-vdW": -0.81, "RPBE": -0.66}, {"member": "δ-Ni₂Si(100)", "rev-vdW-DF2": -0.02, "r²SCAN+rVV10": -0.14, "optB88-vdW": -0.03, "RPBE": -0.03}, {"member": "ε-TaN(10-11)", "rev-vdW-DF2": -0.63, "r²SCAN+rVV10": -0.74, "optB88-vdW": -0.73, "RPBE": -0.61}, {"member": "η₂-CuAl(001)", "rev-vdW-DF2": -0.88, "r²SCAN+rVV10": -0.8, "optB88-vdW": -0.98, "RPBE": -0.98}, {"member": "θ-CuAl₂(001)", "rev-vdW-DF2": -1.03, "r²SCAN+rVV10": -1.17, "optB88-vdW": -1.08, "RPBE": -1.05}, {"member": "θ-CuAl₂(101)", "note": "C* moves an atom of the slab by 0.9 Å, so it doesn't simply lie on the face as that was cut.", "rev-vdW-DF2": -0.77, "r²SCAN+rVV10": -0.95, "optB88-vdW": -0.82, "RPBE": -0.95}]}, {"quantity": "the barrier, as the rise from the reactants to the highest of them, the top and the products, in eV"}]}